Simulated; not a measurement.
{"material": "ZrB₂ on α-Ga₂O₃(0001)", "family": "contacts to zinc oxide and gallium oxide", "design": {"semiconductor": "alpha-Ga2O3", "face": "(0001)", "contact": "ZrB2"}, "name": "ZrB₂ on α-Ga₂O₃(0001)", "semiconductor": "alpha-Ga2O3", "semiconductor_face": "(0001)", "contact": "ZrB2", "contact_structure": "AlB₂ type", "contact_space_group": "P6/mmm", "spin": "none, so any magnetic order is left out", "terminating_element": null, "segregated_element": null, "method": "Periodic cells of alternating semiconductor and contact, each with two interfaces and its own orientation of the contact, which takes the strain. The learned potential PET-MAD chose each cell's endings and arrangement. Our DFT code then relaxed all but the semiconductor's middle in r²SCAN (PAW, 480 eV). A barrier joins r²SCAN's Fermi level to the bulk's HSE06 band edges through the electrostatic potential in that middle, with spin–orbit coupling in the valence edge. It and the interface energy are means of the cell's two interfaces. The interface energy is against the bulk semiconductor and the strained contact, whose strain energy is the learned potential's, at the chemical potentials given, which are in the middle of any range that is left free, and against the pure element for any added atoms. That with no reservoir has each cell at the potentials that favour it least, of those that the two crystals allow. A relaxation has settled once its forces are under 0.12 eV/Å and the next step promises under 0.03 eV, or once they are under 0.35 eV/Å and two steps have gained under 0.03 eV.", "check_against_measurements": {"summary": "This method failed its comparison with measurements on such contacts. Against published electron barriers of 28 contacts on ZnO and β-Ga₂O₃, it was 0.57 eV off (root mean square), and 0.28 eV too low on average. The difference between two contacts was 0.75 eV off, which is worse than the 0.25 eV of predicting none, as it makes barriers vary with the metal far more than measured ones do. Compounds and interface energies are unchecked. That comparison came before the search was made to favour stoichiometric faces, and a rerun of most of its cases was still worse than predicting none. The calculated gaps of ZnO and β-Ga₂O₃ are only 2.50 and 4.19 eV, against a measured 3.35 (as quoted in Allen's thesis, University of Canterbury, 2008) and 4.88 (as quoted by Mock et al., Physical Review B 96, 245205, 2017), so hole barriers are probably too low. So these values are this method's, and aren't known to be a real contact's.", "properties": {}}, "notes": ["every interface is clean and at 0 K; the search lets the outer 3 to 4 Å of each crystal mix, which for a reactive metal can take up most or all of the contact, as that may be only 11 Å thick", "the search is short and can miss the lowest arrangement, and the barriers have no image lowering or band bending", "the k-mesh is shifted to leave out the zone's centre, so states at a band's very edge aren't sampled; a negative barrier means that the Fermi level lies in the band, and its size is rough", "VASP supplied the band edges' small steps from the k-mesh to the true extrema, and the spin–orbit shift", "in choosing the cells, any more or less O than a stoichiometric face has was priced at whichever end of the semiconductor's range of chemical potentials favours it least"], "caution": "Some of these results are doubtful; see the notes after them.", "electron_barrier_eV": 0.25, "hole_barrier_eV": 4.37, "hse06_band_gap_eV": 4.62, "interface_energy_J_per_m2": -1.84, "interface_energy_with_no_reservoir_J_per_m2": 1.59, "values_are": "means over the cells", "cells_without_a_result": 0, "barrier_standard_error_eV": 0.27, "barrier_standard_error_is": "from the 0.27 eV by which such a contact's cells usually scatter", "chemical_potentials_against_the_elements_eV": {"Ga": -2.59, "O": -1.72, "Zr": -1.6, "B": -0.8}, "cells": [{"contact_face": "(0001)", "contact_strains_percent": [3.0, 3.0], "area_angstrom2": 64.5, "formula": "B56Ga59O98Zr35", "electron_barrier_eV": 0.25, "hole_barrier_eV": 4.37, "interface_energy_J_per_m2": -1.84, "k_mesh": [4, 4, 1], "largest_force_eV_per_angstrom": 0.035, "relaxation_settled": true, "thickest_mixed_layer_angstrom": 0.0, "contact_atoms": 91, "contact_atoms_over_3.6_angstrom_from_the_semiconductors": 54, "structure_from_the_learned_potential": {"lattice_angstrom": [[0.0, 8.633, 0.0], [-7.476, -4.317, 0.0], [3.069, 4.792, 39.792]], "species": ["B", "B", "B", "B", "B", "B", "B", "B", "B", "B", "B", "B", "B", "B", "Zr", "Zr", "Zr", "Zr", "Zr", "Zr", "Zr", "O", "O", "O", "O", "O", "O", "O", "O", "Ga", "Ga", "Ga", "Ga", "Ga", "O", "O", "O", "O", "O", "O", "O", "O", "O", "Ga", "Ga", "Ga", "Ga", "Ga", "Ga", "O", "O", "O", "O", "O", "O", "O", "O", "O", "Ga", "Ga", "Ga", "Ga", "Ga", "Ga", "O", "O", "O", "O", "O", "O", "O", "O", "O", "Ga", "Ga", "Ga", "Ga", "Ga", "Ga", "O", "O", "O", "O", "O", "O", "O", "O", "O", "Ga", "Ga", "Ga", "Ga", "Ga", "Ga", "O", "O", "O", "O", "O", "O", "O", "O", "O", "Ga", "Ga", "Ga", "Ga", "Ga", "Ga", "O", "O", "O", "O", "O", "O", "O", "O", "O", "Ga", "Ga", "Ga", "Ga", "Ga", "Ga", "O", "O", "O", "O", "O", "O", "O", "O", "O", "Ga", "Ga", "Ga", "Ga", "Ga", "Ga", "O", "O", "O", "O", "O", "O", "O", "O", "O", "Ga", "Ga", "Ga", "Ga", "Ga", "Ga", "O", "O", "O", "O", "O", "O", "O", "O", "O", "Ga", "Ga", "Ga", "Ga", "Ga", "Ga", "O", "O", "O", "O", "O", "O", "O", "O", "O", "Zr", "Zr", "Zr", "Zr", "Zr", "Zr", "Zr", "B", "B", "B", "B", "B", "B", "B", "B", "B", "B", "B", "B", "B", "B", "Zr", "Zr", "Zr", "Zr", "Zr", "Zr", "Zr", "B", "B", "B", "B", "B", "B", "B", "B", "B", "B", "B", "B", "B", "B", "Zr", "Zr", "Zr", "Zr", "Zr", "Zr", "Zr", "B", "B", "B", "B", "B", "B", "B", "B", "B", "B", "B", "B", "B", "B", "Zr", "Zr", "Zr", "Zr", "Zr", "Zr", "Zr"], "cartesian_positions_angstrom": [[-6.615, -3.146, -14.68], [-5.52, 2.397, -14.68], [-2.323, 1.792, -14.67], [-4.458, -0.669, -14.651], [-1.616, 5.491, -14.642], [-3.368, 4.88, -14.642], [-6.975, 3.632, -14.623], [-5.894, 0.556, -14.61], [-4.795, -2.528, -14.614], [-2.68, -0.053, -14.605], [-1.256, 7.339, -14.599], [-0.216, 4.269, -14.588], [-3.709, 3.029, -14.592], [-0.579, 2.419, -14.574], [-5.228, 4.22, -12.998], [-4.118, 1.205, -12.982], [-6.223, -1.352, -12.932], [-0.91, 0.579, -12.904], [-7.243, 1.795, -12.913], [-3.034, 6.753, -12.874], [-1.954, 3.816, -12.684], [-2.422, 1.937, -11.795], [-6.43, -3.18, -11.714], [-1.444, 5.744, -11.697], [-3.742, 4.848, -11.691], [-4.575, -1.163, -11.608], [-5.459, 2.458, -11.608], [-0.135, 3.546, -11.482], [-1.946, -0.47, -11.218], [-4.886, -2.769, -10.39], [-2.387, 1.157, -10.107], [-1.846, 6.634, -10.028], [-5.122, 2.76, -9.724], [-7.447, -1.178, -9.669], [-3.289, 2.795, -9.294], [-3.326, 5.834, -9.194], [-0.778, 1.499, -9.218], [-5.648, 4.475, -9.147], [-5.703, -1.548, -9.078], [-5.89, 1.286, -8.998], [-0.907, 4.544, -8.997], [-0.505, 7.163, -8.977], [-3.153, 0.183, -8.773], [-2.571, 4.25, -8.202], [-7.408, -4.236, -8.162], [-4.92, -0.02, -8.114], [-7.444, 1.449, -7.692], [-4.972, -2.855, -7.529], [-2.542, 1.337, -7.307], [-4.01, 4.302, -6.853], [-6.71, -2.969, -6.826], [-1.751, 2.95, -6.83], [-6.51, -0.028, -6.79], [-6.672, 3.026, -6.776], [-4.2, -1.324, -6.771], [-1.736, 5.613, -6.771], [-1.443, -0.027, -6.71], [-4.271, 1.32, -6.661], [-0.004, 2.896, -5.908], [-2.461, -1.485, -5.901], [-5.007, 2.897, -5.876], [-5.002, 0.008, -5.271], [-7.479, -4.342, -5.296], [-2.469, 4.338, -5.326], [-3.24, -0.13, -4.522], [-0.757, 1.569, -4.535], [-3.455, 2.895, -4.536], [-5.736, 4.207, -4.525], [-3.264, 5.875, -4.523], [-5.961, -1.451, -4.52], [-0.749, 4.182, -4.522], [-5.752, 1.578, -4.483], [-0.977, 7.177, -4.496], [-2.492, 1.439, -3.657], [-4.984, -2.878, -3.657], [0.0, 5.755, -3.657], [0.0, 2.878, -3.064], [-2.492, -1.439, -3.064], [-4.984, 2.878, -3.064], [-6.72, 0.128, -2.24], [-1.736, 2.75, -2.24], [-6.498, -2.878, -2.24], [-1.736, 0.128, -2.24], [-4.228, -1.567, -2.24], [-1.513, 5.755, -2.24], [-4.228, 4.445, -2.24], [-6.72, 2.75, -2.24], [-4.005, 1.439, -2.24], [-4.984, 0.0, -1.417], [-7.476, -4.316, -1.417], [-2.492, 4.316, -1.417], [-2.492, 1.439, -0.823], [-4.984, 5.755, -0.823], [-7.476, 1.439, -0.823], [-0.757, 1.311, 0.0], [-5.741, -1.311, 0.0], [-0.979, 4.316, 0.0], [-3.249, 5.627, 0.0], [-0.757, 7.322, 0.0], [-3.471, 0.0, 0.0], [-5.741, 1.311, 0.0], [-3.249, 3.006, 0.0], [-5.963, 4.316, 0.0], [0.0, 2.878, 0.823], [-2.492, -1.439, 0.823], [-4.984, 2.878, 0.823], [-4.984, 0.0, 1.417], [-7.476, -4.316, 1.417], [-2.492, 4.316, 1.417], [-4.228, 1.567, 2.24], [-6.72, -0.128, 2.24], [-4.005, -1.439, 2.24], [-6.72, -2.75, 2.24], [-1.736, -0.128, 2.24], [-6.498, 2.878, 2.24], [-1.736, 5.884, 2.24], [-4.228, 4.188, 2.24], [-1.513, 2.878, 2.24], [-2.492, 1.439, 3.064], [-4.984, -2.878, 3.064], [0.0, 5.755, 3.064], [0.0, 2.878, 3.657], [-2.492, -1.439, 3.657], [-4.984, 2.878, 3.657], [-5.754, -1.574, 4.518], [-3.246, 0.126, 4.518], [-5.957, 1.443, 4.522], [-0.759, 7.065, 4.518], [-5.74, 4.439, 4.522], [-0.977, 1.454, 4.518], [-3.254, 2.752, 4.522], [-0.744, 4.438, 4.518], [-3.469, 5.759, 4.518], [-4.986, -0.009, 5.294], [-7.483, -4.31, 5.295], [-2.483, 4.32, 5.295], [-2.497, 1.447, 5.894], [-4.987, -2.887, 5.894], [0.009, 5.757, 5.894], [-4.25, -1.307, 6.737], [-1.497, 0.018, 6.738], [-1.727, 5.607, 6.741], [-6.71, 3.003, 6.776], [-4.01, 4.311, 6.776], [-4.228, 1.319, 6.777], [-1.748, 2.998, 6.789], [-6.498, 0.017, 6.789], [-6.704, -3.014, 6.79], [-2.493, -1.437, 7.44], [-4.983, 2.878, 7.504], [0.001, 2.877, 7.524], [-4.992, 0.003, 8.155], [-7.466, 4.32, 8.157], [-2.49, 4.309, 8.157], [-3.244, -0.075, 8.917], [-0.925, 7.162, 8.923], [-3.3, 5.857, 8.924], [-0.75, 1.574, 9.034], [-5.969, -1.437, 9.036], [-0.751, 4.181, 9.038], [-5.756, 4.22, 9.118], [-3.428, 2.88, 9.116], [-5.752, 1.535, 9.116], [-2.467, 1.4, 9.891], [-0.036, 5.751, 9.897], [-4.968, -2.836, 9.905], [-2.488, 7.191, 10.159], [-7.474, -1.44, 10.3], [-4.976, 2.88, 10.328], [-1.717, 0.024, 11.057], [-4.138, -1.498, 11.066], [-1.606, 5.797, 11.068], [-3.909, 1.681, 11.515], [-6.544, 2.56, 11.526], [-6.474, -2.677, 11.542], [-4.461, 4.397, 11.529], [-6.893, 0.042, 11.558], [-1.548, 2.632, 11.565], [-5.396, 1.016, 12.898], [-3.135, 3.432, 12.898], [-6.353, 4.186, 12.902], [-0.946, 5.952, 12.95], [-2.148, 0.501, 12.949], [-4.298, -2.131, 12.955], [-7.451, -1.44, 13.066], [-4.958, 2.878, 14.596], [-2.465, 7.195, 14.606], [-0.681, 7.817, 14.614], [-3.897, -0.204, 14.614], [-2.817, 5.336, 14.615], [-5.652, -0.819, 14.644], [-1.408, 4.126, 14.643], [-0.335, 1.012, 14.645], [-3.544, 1.658, 14.659], [-6.72, 2.264, 14.662], [-4.608, 4.712, 14.662], [-6.022, -2.678, 14.694], [-1.761, 2.262, 14.696], [-7.09, 0.417, 14.696], [-2.114, 0.406, 16.399], [-3.181, 3.498, 16.399], [-5.309, 1.031, 16.4], [-7.45, -1.438, 16.42], [-4.236, -2.054, 16.398], [-6.382, 4.108, 16.4], [-1.045, 5.97, 16.398], [-0.685, 7.813, 18.151], [-2.464, 7.197, 18.15], [-1.755, 2.262, 18.154], [-3.531, 1.646, 18.152], [-3.888, -0.204, 18.151], [-5.665, -0.819, 18.152], [-6.022, -2.672, 18.153], [-0.329, 1.028, 18.152], [-2.82, 5.346, 18.151], [-4.6, 4.731, 18.153], [-4.956, 2.879, 18.15], [-6.737, 2.263, 18.152], [-7.092, 0.416, 18.153], [-1.398, 4.115, 18.152], [-2.108, 0.414, 19.902], [-3.176, 3.497, 19.905], [-5.312, 1.031, 19.906], [-7.448, -1.436, 19.906], [-4.244, -2.053, 19.904], [-6.379, 4.114, 19.906], [-1.04, 5.964, 19.902], [-0.681, 7.814, 21.66], [-2.465, 7.197, 21.658], [-1.751, 2.266, 21.662], [-3.532, 1.647, 21.66], [-3.887, -0.203, 21.66], [-5.666, -0.819, 21.661], [-6.023, -2.668, 21.658], [-0.324, 1.033, 21.659], [-2.819, 5.348, 21.66], [-4.598, 4.733, 21.662], [-4.956, 2.88, 21.663], [-6.734, 2.266, 21.657], [-7.091, 0.415, 21.659], [-1.396, 4.115, 21.66], [-2.102, 0.412, 23.398], [-3.181, 3.501, 23.409], [-5.316, 1.032, 23.413], [-7.443, -1.433, 23.411], [-4.247, -2.055, 23.413], [-6.376, 4.118, 23.407], [-1.034, 5.964, 23.407]]}, "structure_relaxed_in_r2scan": {"lattice_angstrom": [[0.0, 8.633, 0.0], [-7.476, -4.317, 0.0], [3.08, 4.826, 39.745]], "species": ["B", "B", "B", "B", "B", "B", "B", "B", "B", "B", "B", "B", "B", "B", "Zr", "Zr", "Zr", "Zr", "Zr", "Zr", "Zr", "O", "O", "O", "O", "O", "O", "O", "O", "Ga", "Ga", "Ga", "Ga", "Ga", "O", "O", "O", "O", "O", "O", "O", "O", "O", "Ga", "Ga", "Ga", "Ga", "Ga", "Ga", "O", "O", "O", "O", "O", "O", "O", "O", "O", "Ga", "Ga", "Ga", "Ga", "Ga", "Ga", "O", "O", "O", "O", "O", "O", "O", "O", "O", "Ga", "Ga", "Ga", "Ga", "Ga", "Ga", "O", "O", "O", "O", "O", "O", "O", "O", "O", "Ga", "Ga", "Ga", "Ga", "Ga", "Ga", "O", "O", "O", "O", "O", "O", "O", "O", "O", "Ga", "Ga", "Ga", "Ga", "Ga", "Ga", "O", "O", "O", "O", "O", "O", "O", "O", "O", "Ga", "Ga", "Ga", "Ga", "Ga", "Ga", "O", "O", "O", "O", "O", "O", "O", "O", "O", "Ga", "Ga", "Ga", "Ga", "Ga", "Ga", "O", "O", "O", "O", "O", "O", "O", "O", "O", "Ga", "Ga", "Ga", "Ga", "Ga", "Ga", "O", "O", "O", "O", "O", "O", "O", "O", "O", "Ga", "Ga", "Ga", "Ga", "Ga", "Ga", "O", "O", "O", "O", "O", "O", "O", "O", "O", "Zr", "Zr", "Zr", "Zr", "Zr", "Zr", "Zr", "B", "B", "B", "B", "B", "B", "B", "B", "B", "B", "B", "B", "B", "B", "Zr", "Zr", "Zr", "Zr", "Zr", "Zr", "Zr", "B", "B", "B", "B", "B", "B", "B", "B", "B", "B", "B", "B", "B", "B", "Zr", "Zr", "Zr", "Zr", "Zr", "Zr", "Zr", "B", "B", "B", "B", "B", "B", "B", "B", "B", "B", "B", "B", "B", "B", "Zr", "Zr", "Zr", "Zr", "Zr", "Zr", "Zr"], "cartesian_positions_angstrom": [[-6.624, -3.193, -14.656], [-5.527, 2.361, -14.646], [-2.342, 1.753, -14.649], [-4.477, -0.702, -14.646], [-1.624, 5.457, -14.633], [-3.389, 4.841, -14.628], [-6.987, 3.59, -14.601], [-5.904, 0.518, -14.6], [-4.81, -2.569, -14.605], [-2.697, -0.097, -14.588], [-1.272, 7.292, -14.582], [-0.229, 4.224, -14.584], [-3.72, 2.988, -14.566], [-0.601, 2.381, -14.565], [-5.232, 4.184, -12.974], [-4.138, 1.148, -12.956], [-6.245, -1.388, -12.943], [-0.934, 0.55, -12.914], [-7.256, 1.731, -12.91], [-3.068, 6.698, -12.896], [-1.972, 3.757, -12.736], [-2.426, 1.911, -11.736], [-6.415, -3.167, -11.651], [-1.476, 5.703, -11.677], [-3.786, 4.832, -11.61], [-4.55, -1.096, -11.596], [-5.46, 2.429, -11.548], [-0.102, 3.592, -11.459], [-1.846, -0.509, -11.166], [-4.891, -2.734, -10.428], [-2.33, 1.033, -10.138], [-1.817, 6.563, -10.043], [-5.082, 2.769, -9.717], [-7.462, -1.191, -9.699], [-3.283, 2.752, -9.116], [-3.336, 5.829, -9.144], [-0.819, 1.512, -9.122], [-5.652, 4.47, -9.08], [-5.717, -1.545, -9.053], [-5.881, 1.336, -8.912], [-0.885, 4.524, -8.937], [-0.567, 7.149, -8.891], [-3.178, 0.17, -8.777], [-2.57, 4.273, -8.186], [-7.406, -4.242, -8.155], [-4.923, -0.022, -8.118], [-7.436, 1.451, -7.674], [-4.966, -2.86, -7.578], [-2.548, 1.408, -7.414], [-4.003, 4.329, -6.794], [-6.696, -2.976, -6.787], [-1.75, 2.976, -6.753], [-6.501, -0.016, -6.734], [-6.684, 3.032, -6.715], [-4.217, -1.326, -6.747], [-1.725, 5.629, -6.72], [-1.472, 0.03, -6.686], [-4.242, 1.323, -6.624], [-0.0, 2.888, -5.907], [-2.465, -1.449, -5.924], [-4.992, 2.903, -5.877], [-5.0, 0.011, -5.286], [-7.477, -4.336, -5.31], [-2.467, 4.348, -5.328], [-3.248, -0.132, -4.485], [-0.746, 1.569, -4.494], [-3.459, 2.907, -4.49], [-5.737, 4.204, -4.491], [-3.256, 5.885, -4.49], [-5.96, -1.442, -4.486], [-0.751, 4.182, -4.485], [-5.744, 1.575, -4.453], [-0.979, 7.192, -4.469], [-2.492, 1.439, -3.657], [-4.984, -2.878, -3.657], [0.0, 5.755, -3.657], [0.0, 2.878, -3.064], [-2.492, -1.439, -3.064], [-4.984, 2.878, -3.064], [-6.72, 0.128, -2.24], [-1.736, 2.75, -2.24], [-6.498, -2.878, -2.24], [-1.736, 0.128, -2.24], [-4.228, -1.567, -2.24], [-1.513, 5.755, -2.24], [-4.228, 4.445, -2.24], [-6.72, 2.75, -2.24], [-4.005, 1.439, -2.24], [-4.984, 0.0, -1.417], [-7.476, -4.316, -1.417], [-2.492, 4.316, -1.417], [-2.492, 1.439, -0.823], [-4.984, 5.755, -0.823], [-7.476, 1.439, -0.823], [-0.757, 1.311, 0.0], [-5.741, -1.311, 0.0], [-0.979, 4.316, 0.0], [-3.249, 5.627, 0.0], [-0.757, 7.322, 0.0], [-3.471, 0.0, 0.0], [-5.741, 1.311, 0.0], [-3.249, 3.006, 0.0], [-5.963, 4.316, 0.0], [0.0, 2.878, 0.823], [-2.492, -1.439, 0.823], [-4.984, 2.878, 0.823], [-4.984, 0.0, 1.417], [-7.476, -4.316, 1.417], [-2.492, 4.316, 1.417], [-4.228, 1.567, 2.24], [-6.72, -0.128, 2.24], [-4.005, -1.439, 2.24], [-6.72, -2.75, 2.24], [-1.736, -0.128, 2.24], [-6.498, 2.878, 2.24], [-1.736, 5.884, 2.24], [-4.228, 4.188, 2.24], [-1.513, 2.878, 2.24], [-2.492, 1.439, 3.064], [-4.984, -2.878, 3.064], [0.0, 5.755, 3.064], [0.0, 2.878, 3.657], [-2.492, -1.439, 3.657], [-4.984, 2.878, 3.657], [-5.746, -1.57, 4.484], [-3.251, 0.131, 4.483], [-5.961, 1.438, 4.486], [-0.753, 7.068, 4.484], [-5.742, 4.445, 4.486], [-0.978, 1.446, 4.484], [-3.248, 2.752, 4.486], [-0.75, 4.443, 4.484], [-3.471, 5.753, 4.484], [-4.987, -0.005, 5.312], [-7.48, -4.31, 5.313], [-2.485, 4.318, 5.312], [-2.5, 1.447, 5.906], [-4.984, -2.886, 5.906], [0.01, 5.763, 5.907], [-4.238, -1.303, 6.704], [-1.502, 0.01, 6.702], [-1.734, 5.618, 6.705], [-6.701, 3.013, 6.737], [-4.01, 4.304, 6.736], [-4.238, 1.325, 6.736], [-1.742, 3.009, 6.743], [-6.493, 0.009, 6.744], [-6.715, -3.01, 6.746], [-2.491, -1.434, 7.474], [-4.982, 2.88, 7.538], [-0.0, 2.881, 7.532], [-4.985, 0.003, 8.177], [-7.472, 4.324, 8.179], [-2.49, 4.321, 8.178], [-3.232, -0.063, 8.89], [-0.93, 7.155, 8.889], [-3.31, 5.871, 8.895], [-0.763, 1.582, 8.987], [-5.969, -1.443, 8.99], [-0.744, 4.192, 8.989], [-5.749, 4.221, 9.062], [-3.44, 2.879, 9.053], [-5.757, 1.548, 9.057], [-2.466, 1.421, 9.95], [-0.027, 5.748, 9.942], [-4.983, -2.836, 9.954], [-2.49, 7.197, 10.172], [-7.478, -1.435, 10.283], [-4.977, 2.885, 10.318], [-1.711, 0.018, 11.045], [-4.139, -1.484, 11.051], [-1.608, 5.803, 11.045], [-3.909, 1.685, 11.441], [-6.543, 2.556, 11.46], [-6.477, -2.679, 11.466], [-4.462, 4.412, 11.463], [-6.903, 0.044, 11.486], [-1.558, 2.635, 11.478], [-5.394, 1.025, 12.886], [-3.148, 3.425, 12.886], [-6.346, 4.175, 12.887], [-0.948, 5.932, 12.948], [-2.132, 0.492, 12.955], [-4.304, -2.131, 12.953], [-7.453, -1.444, 13.038], [-4.959, 2.871, 14.589], [-2.466, 7.191, 14.578], [-0.682, 7.804, 14.59], [-3.894, -0.206, 14.589], [-2.825, 5.332, 14.591], [-5.652, -0.812, 14.624], [-1.416, 4.116, 14.627], [-0.327, 1.004, 14.632], [-3.548, 1.657, 14.631], [-6.719, 2.263, 14.636], [-4.608, 4.704, 14.638], [-6.03, -2.682, 14.665], [-1.754, 2.263, 14.665], [-7.089, 0.403, 14.667], [-2.113, 0.402, 16.374], [-3.18, 3.493, 16.38], [-5.312, 1.027, 16.376], [-7.451, -1.444, 16.395], [-4.24, -2.062, 16.373], [-6.381, 4.104, 16.38], [-1.043, 5.965, 16.373], [-0.684, 7.806, 18.131], [-2.466, 7.191, 18.13], [-1.756, 2.256, 18.137], [-3.531, 1.642, 18.134], [-3.889, -0.21, 18.129], [-5.667, -0.825, 18.132], [-6.024, -2.677, 18.136], [-0.329, 1.024, 18.132], [-2.823, 5.34, 18.13], [-4.602, 4.727, 18.132], [-4.958, 2.874, 18.129], [-6.738, 2.256, 18.134], [-7.092, 0.41, 18.138], [-1.397, 4.11, 18.133], [-2.11, 0.408, 19.882], [-3.176, 3.492, 19.883], [-5.315, 1.025, 19.88], [-7.448, -1.443, 19.882], [-4.244, -2.06, 19.88], [-6.381, 4.109, 19.884], [-1.042, 5.959, 19.88], [-0.682, 7.807, 21.635], [-2.464, 7.192, 21.623], [-1.755, 2.26, 21.631], [-3.532, 1.644, 21.621], [-3.887, -0.208, 21.628], [-5.667, -0.824, 21.629], [-6.024, -2.677, 21.628], [-0.327, 1.028, 21.624], [-2.819, 5.34, 21.628], [-4.6, 4.728, 21.626], [-4.957, 2.873, 21.633], [-6.736, 2.259, 21.626], [-7.092, 0.406, 21.629], [-1.398, 4.109, 21.625], [-2.107, 0.402, 23.372], [-3.18, 3.492, 23.372], [-5.314, 1.032, 23.388], [-7.445, -1.442, 23.378], [-4.248, -2.058, 23.374], [-6.376, 4.118, 23.379], [-1.036, 5.956, 23.378]]}}], "notes_on_the_results": {"notes": ["in cell 1 the two interfaces together hold much more O than the semiconductor's formula gives, as the search could add and remove atoms; a real contact with less O to draw on could have another barrier", "at electron barriers under 0.27 eV the Fermi level is inside r²SCAN's own conduction band, whose electrons may hold the barrier up", "a negative interface energy may mean that the two crystals gain by reacting, or may come from where a free chemical potential was put in its range. The barrier is that of the arrangements found, and another search could give a different one", "the search could add or remove atoms at the chemical potentials given, as if from a reservoir, and the interface energy includes what that gained; had the two crystals been their only source, with pure elements left over, the same cells would give 1.59 J/m², or less if those elements reacted in turn"]}, "run_times": ["structure search with the learned potential PET-MAD, 3 runs (231 to 248 atoms): 1,269 to 1,808 s each on 16 vCPUs (AMD EPYC).", "r²SCAN relaxation in our DFT code (248 atoms): 628 s on 16 vCPUs (Intel Xeon).", "r²SCAN single point in our DFT code (248 atoms): 1,660 s on 16 vCPUs (AMD EPYC)."]}